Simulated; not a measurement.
{"formula": "K2LiSbBr6", "space_group": "R-3", "property": "effective masses", "method": {"name": "r²SCAN+rVV10 without spin–orbit coupling or phonons, as the bare bands' conductivity masses, averaged over each edge's carriers at 300 K", "program": "The DFT code and BoltzTraP2 26.3.1", "known_error": "In our tests against HSE06 with spin–orbit coupling, r²SCAN's mean masses were 8% off for the electrons of 12 semiconductors and 13% off for the holes of nine, which were mostly too light."}, "notes": ["A carrier's mass is the harmonic mean over directions.", "The distance to the next band is the least at one k-point, among the states within 0.1 eV of the edge.", "Spin–orbit coupling on its heavy atoms can change the masses markedly.", "Coordinates of k are in the reciprocal axes of the conventional cell.", "The remaining notes are on the crystal's structure and ground state.", "The gap of a halide in r²SCAN+rVV10 is typically 25 to 35% too narrow, by our tests.", "With spin–orbit coupling a gap in r²SCAN+rVV10 is usually too narrow, so it needn't be nearer the real one than the gap without."], "caution": "Some of these results are doubtful; see the notes after them.", "values": {"electron_mass_mₑ": 0.95, "electron_masses_by_direction_mₑ": {"in the ab plane": 0.99, "along c": 0.88}, "electron_density_of_states_mass_mₑ": 2.6, "effective_density_of_conduction_states_at_300_K_per_cm3": 1.1e+20, "conduction_bottom_at": "zone-boundary point k = (0.5, 0, 0.5)", "distance_to_the_next_conduction_band_eV": 0.18, "hole_mass_mₑ": 2.0, "hole_masses_by_direction_mₑ": {"in the ab plane": 2.2, "along c": 1.6}, "hole_density_of_states_mass_mₑ": 5.2, "effective_density_of_valence_states_at_300_K_per_cm3": 3e+20, "valence_top_at": "zone-boundary point k = (0, 0.5, 1)", "distance_to_the_next_valence_band_eV": 0.81}, "structure": {"cell": {"a": 7.693, "c": 18.144}, "sites": [["K", "6c", 0, 0, 0.2382], ["Li", "3a", 0, 0, 0], ["Sb", "3b", 0, 0, 0.5], ["Br", "18f", 0.0042, 0.423, 0.7481]], "relaxed_in": "r²SCAN+rVV10", "starting_structure": "a calculated one from the Alexandria database"}, "ground_state": {"method": "r²SCAN+rVV10", "program": "dft", "energy_above_hull_meV_per_atom": 30, "magnetic_order": "none"}, "notes_on_the_results": {"notes": ["With spin–orbit coupling the conduction bottom is at Γ, so the electrons' masses may differ from these.", "The remaining notes are on the crystal's structure and ground state.", "The crystal's relaxation began in space group R3 with 10 atoms in the primitive cell, and ended within 0.03 Å of the higher symmetry of space group R-3."]}, "run_times": {"this_property": ["r²SCAN+rVV10 single point with band energies (10 atoms, 3×3×3 k-mesh, bands at 40 k-points): 22 s on 4 vCPUs (Intel Xeon).", "r²SCAN+rVV10 single point with band energies, 4 runs (10 atoms, 3×3×3 k-mesh): from 21 s (bands at 290 k-points) to 34 s (bands at 320 k-points) on 16 vCPUs (Intel Xeon), summing to 1.9 min.", "BoltzTraP2, band interpolation and Boltzmann transport (10 atoms, 4 bands, 557 irreducible k-points): 4 s on 4 vCPUs (AMD EPYC).", "Together these used 32 vCPU-minutes."]}}